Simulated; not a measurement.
{"formula": "Ag3AsSe4", "space_group": "P-43m", "property": "Bader charges", "method": {"name": "r²SCAN+rVV10, with Bader's analysis of the density", "program": "our DFT code", "known_error": "In our tests on over 100 crystals, our DFT code's and VASP's mean charges of an element differed by 0.01 e in the median, and by about 0.3 e at most, in perchlorates, where our DFT code's match a calculation with all the electrons."}, "notes": ["A Bader charge is not an oxidation state: in a salt it's usually smaller, and in an alloy it also counts how the atoms share the space.", "Our own script averages the atoms' charges, and gives any maximum of the density on a bond between two like atoms of a non-metal or metalloid to those atoms.", "Electrons between the atoms, as in an electride, count as an atom's unless the density has a maximum there."], "values": {"mean_charges_e": {"Ag": 0.34, "As": 0.66, "Se": -0.42}, "mean_basin_volumes_Å3": {"Ag": 23.5, "As": 19.0, "Se": 29.0}}, "structure": {"cell": {"a": 5.901}, "sites": [["Ag", "3c", 0, 0.5, 0.5], ["As", "1a", 0, 0, 0], ["Se", "4e", 0.2333, 0.2333, 0.2333]], "relaxed_in": "r²SCAN+rVV10", "starting_structure": "a calculated one from the Alexandria database"}, "ground_state": {"method": "r²SCAN+rVV10", "program": "our DFT code", "energy_above_hull_meV_per_atom": 92, "magnetic_order": "none"}, "notes_on_the_results": {"notes": ["The remaining notes are on the crystal's structure and ground state.", "Another structure of this formula, one built by analogy with a form of Ag₃PSe₄, in space group Pmn2_1, lies 53 meV per atom below the crystal."]}, "run_times": {"this_property": ["Our DFT code, r²SCAN+rVV10 single point with Bader charges (8 atoms, 500 k-points): 23 s on 4 vCPUs (AMD EPYC)."]}}